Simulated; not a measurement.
{"formula": "MoFe2P12", "space_group": "Pbcn", "property": "relaxed structure and formation energy", "method": {"name": "r²SCAN", "program": "dft", "known_error": "On compounds other than oxides and halides in our tests, it missed measured formation enthalpies by 0.06 eV per atom and volumes by 1.6% on average. Its competing phases and elements may have used any of our builds. Put on one zero, their energies agreed within 0.13 meV per atom in nine of ten, but about one magnetic run in fifty ended in another state."}, "notes": ["A learned potential took the relaxation's first steps, and DFT finished it. No distortion of lower symmetry was looked for, except any that an order of spins or orbitals brings, so the crystal may be unstable against one.", "The hull is built from a list of measured and predicted phases of these elements, in the same method. Most of those were relaxed by a learned potential and then loosely by DFT, which in a few left the potential's cell as it was.", "In our tests the cohesive energies of 22 transition metals missed by 0.4 eV per atom on average, and a compound carries its elements' errors in proportion.", "A label such as P1 counts that element's sites, in the structure's order.", "The formation energy is relative to bcc Mo, ferromagnetic bcc Fe and black P (measured enthalpies usually start from red P or else from white P, which lies higher).", "Our list of phases has no other structure of this formula, so none was compared.", "r²SCAN puts the magnetic metals Cr, Fe and Co too low in energy beside many of their compounds, so one that has been made can seem unstable, most of all where that element is among its competing phases. In our tests, the formation energies of CoSb, Co₂P, Zr₂Co, HfCo₂, FeGe, FeSi and Cr₃Si lay about 0.1 to 0.2 eV per atom above measured ones, but those of Pt's alloys with Cr or Fe (CrPt₃, FePt, FePt₃ and Fe₃Pt) lay about as far below."], "caution": "Some of these results are doubtful; see the notes after them.", "structure": {"cell": {"a": 13.734, "b": 5.676, "c": 11.102}, "sites": [["Mo", "4c", 0, 0.1001, 0.25], ["Fe", "8d", 0.1505, 0.3961, 0.5417], ["P", "8d", 0.0081, 0.2461, 0.6012], ["P", "8d", 0.0872, 0.4381, 0.3559], ["P", "8d", 0.0917, 0.235, 0.0609], ["P", "8d", 0.1686, 0.016, 0.8044], ["P", "8d", 0.1893, 0.3807, 0.7295], ["P", "8d", 0.2025, 0.0315, 0.5002]], "relaxed_in": "r²SCAN", "before_relaxation": {"source": "a measured one from the Crystallography Open Database", "space_group": "Pbcn", "cell": {"a": 13.725, "b": 5.672, "c": 11.092}, "sites": [["Mo", "4c", 0, 0.1004, 0.25], ["Fe", "8d", 0.1501, 0.3966, 0.5408], ["P", "8d", 0.0077, 0.244, 0.6019], ["P", "8d", 0.0866, 0.439, 0.3545], ["P", "8d", 0.0913, 0.2328, 0.0611], ["P", "8d", 0.1682, 0.0162, 0.8041], ["P", "8d", 0.1898, 0.3808, 0.7297], ["P", "8d", 0.2023, 0.0316, 0.4996]]}}, "values": {"formation_energy_eV_per_atom": -0.365, "energy_above_hull_meV_per_atom": 3, "cohesive_energy_eV_per_atom": 4.07, "band_gap_eV": 0.11, "gap_is_direct": false, "least_direct_gap_eV": 0.53, "density_g_per_cm3": 4.45, "volume_Å3_per_atom": 14.42, "magnetic_order": "none", "dimensions_of_bonding": 3, "is_polar": false, "nearest_neighbours_Å": {"Fe–P": 2.15, "P–P": 2.23, "Mo–P": 2.48}, "neighbours": {"Mo": "8 P at 2.48 to 2.57 Å [MoP₈ square antiprism]", "Fe": "6 P at 2.15 to 2.25 Å [FeP₆ octahedron, angles 81 to 97°]", "P1, P2 and P3": "1 Fe at 2.23 to 2.25 Å, 2 P at 2.23 to 2.27 Å and 1 Mo at 2.55 to 2.57 Å", "P4": "3 P (1 at 2.24, 1 at 2.25 and 1 at 2.26 Å) and 1 Mo at 2.48 Å", "P5": "1 Fe at 2.15 Å and 3 P (1 at 2.23, 1 at 2.25 and 1 at 2.26 Å)", "P6": "2 Fe at 2.21 and 2.24 Å and 2 P at 2.24 and 2.25 Å"}, "shortest_distances_of_other_pairs_Å": {"Fe–Fe": 3.94}, "lowest_mixture_of_other_formulas": [{"formula": "FeP4", "space_group": "C2/c", "share_of_atoms": 0.667, "formation_energy_eV_per_atom": -0.353, "structure_is_from": "the Materials Project"}, {"formula": "MoP4", "space_group": "C2/c", "share_of_atoms": 0.333, "formation_energy_eV_per_atom": -0.396, "structure_is_from": "the Materials Project"}], "energy_above_that_mixture_meV_per_atom": 3}, "measured": ["Measured at an unlisted temperature: a = 13.725 Å, b = 5.672 Å and c = 11.092 Å (Floerke and Jeitschko, Inorganic Chemistry 22, 1736, 1983; COD 4344284). The relaxed volume is 0.2% larger. In the measured cell, the relaxed fractional coordinates put every atom within 0.02 Å of its measured place.", "Measured: volume 14.39 Å³/atom (diffraction)."], "notes_on_the_results": {"notes": ["With a gap as narrow as this crystal's, r²SCAN can put the wrong valley lowest, as it does in Ge.", "Through its 8 P, Mo shares corners with 6 Fe. Through its 6 P, Fe shares corners with 3 Mo and 2 Fe (Fe–P–Fe 125°).", "The relaxed crystal is itself among the listed phases, one from the Materials Project, and the Materials Project or the COD lists a sample in its space group.", "No lower state came from starting with parallel or opposed spins.", "The band gap is indirect, from Γ to the zone-boundary point k = (0.5, 0.5, 0). The least direct gap lies at a point near k = (0, 0.42, 0). Here k is in the reciprocal axes of the conventional cell.", "In r²SCAN, a gap as narrow as this crystal's is often half the real one, or less."]}, "run_times": {"relaxation_and_ground_state": ["The learned potential PET-OMat, first guess at the structure, which DFT may not use (60 atoms): 10 s on 4 vCPUs (AMD EPYC).", "r²SCAN single point, 10 runs (60 atoms): from 16 s (16 k-points, light settings) to 3.0 min (40 k-points, spin-polarised, light settings) on 16 vCPUs (AMD EPYC), summing to 8.9 min.", "r²SCAN relaxation (60 atoms, 45 k-points, 6 steps): 40 s on 16 vCPUs (AMD EPYC).", "r²SCAN single point with band energies, 6 runs (60 atoms, 36 k-points): from 22 s (bands at 10 k-points) to 78 s (bands at 67 k-points) on 16 vCPUs (AMD EPYC), summing to 3.5 min.", "Together these used 3.5 vCPU-hours."]}}